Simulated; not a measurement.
{"formula": "AgRu2(P2O7)2", "space_group": "P-1", "property": "dielectric response", "method": {"name": "PBEsol+U (U = 3.5 eV on Ru) perturbation theory, at 0 K, in its magnetic order", "program": "dft", "known_error": "In our tests of PBEsol on magnetic insulators, nearly all with a U, the electronic permittivity was typically 17% above the measured one (17 crystals, whose mean errors ran from 5 to 40%), and the static one typically 15% off, mostly too high, and at worst by about 43% (19, many measured at room temperature), but no tested crystal had a moment on a 4d or 5d metal."}, "notes": ["HSE06, or a U, can also open a gap in a crystal that is really a metal, and an insulator's response then doesn't apply to it.", "The indices and the reflectance, at normal incidence, hold well below the gap and above the vibrations, and the polarisability is by Clausius and Mossotti's relation. A single permittivity is a mean over directions, and the single index and the reflectance follow from the mean electronic permittivity. The principal indices are listed lowest first, and the birefringence is their spread.", "Tensors have x along a and y in the plane of a and b, and a Born tensor is that of the atom at its site's listed position, with a row for each direction of the field. An element's sites are numbered in the structure's order.", "The listed frequencies are harmonic, at Γ and transverse, with each degenerate set given once. Stability away from Γ wasn't calculated.", "The remaining notes are on the crystal's structure and ground state.", "Without a U, r²SCAN can turn an insulating oxide or halide with moments into a metal.", "r²SCAN can give a metal moments that are too large, or that the real one lacks, and can choose the wrong order."], "caution": "Some of these results are doubtful; see the notes after them.", "structure": {"cell": {"a": 4.803, "b": 6.994, "c": 8.002, "alpha": 91.06, "beta": 92.6, "gamma": 105.75}, "sites": [["Ag", "1a", 0, 0, 0], ["Ru", "1b", 0, 0, 0.5], ["Ru", "1e", 0.5, 0.5, 0], ["P", "2i", 0.0212, 0.6266, 0.7547], ["P", "2i", 0.3822, 0.7643, 0.3015], ["O", "2i", 0.1347, 0.3264, 0.0915], ["O", "2i", 0.1182, 0.8033, 0.6473], ["O", "2i", 0.184, 0.9024, 0.3047], ["O", "2i", 0.2043, 0.5453, 0.3524], ["O", "2i", 0.278, 0.5478, 0.801], ["O", "2i", 0.3721, 0.1902, 0.5653], ["O", "2i", 0.4705, 0.7527, 0.1211]], "relaxed_in": "r²SCAN", "starting_structure": "a calculated one from the Open Quantum Materials Database"}, "values": {"static_permittivity": null, "electronic_permittivity": 4.49, "ionic_permittivity": null, "refractive_index": 2.12, "principal_refractive_indices": [2.013, 2.092, 2.245], "birefringence": 0.232, "reflectance_below_the_gap": 0.129, "electronic_polarisability_Å3_per_formula_unit": 33.2, "static_permittivity_tensor": null, "electronic_permittivity_tensor": [[4.49, 0.1, 0.23], [0.1, 4.27, 0.38], [0.23, 0.38, 4.71]], "born_charges_e": [{"site": "Ag", "mean": 1.32, "tensor": [[1.04, 0.13, 0.14], [0.16, 1.56, 0.06], [0.08, -0.1, 1.37]]}, {"site": "Ru1", "mean": 4.89, "tensor": [[5.42, 0.75, -0.4], [0.02, 4.74, 0.11], [0.85, 0.52, 4.51]]}, {"site": "Ru2", "mean": 3.15, "tensor": [[3.68, 0.2, 0.39], [0.15, 2.3, -0.41], [0.18, -0.19, 3.47]]}, {"site": "P1", "mean": 4.33, "tensor": [[4.07, -0.9, 0], [0.68, 4.53, -0.51], [-0.34, -0.89, 4.39]]}, {"site": "P2", "mean": 4.53, "tensor": [[5.34, -0.24, 0.61], [0.36, 4.2, 1.18], [-0.05, 1.31, 4.06]]}, {"site": "O1", "mean": -1.77, "tensor": [[-1.95, -0.22, 0.92], [-0.46, -1.44, 0.24], [1.02, 0.22, -1.93]]}, {"site": "O2", "mean": -1.97, "tensor": [[-0.97, 0.38, -0.29], [-0.09, -2.62, 1.66], [-0.01, 1.57, -2.32]]}, {"site": "O3", "mean": -2.03, "tensor": [[-2.83, 1.2, 0.72], [0.94, -1.56, -0.61], [0.95, -0.88, -1.7]]}, {"site": "O4", "mean": -1.97, "tensor": [[-1.49, -0.79, -0.17], [-0.96, -3.1, -0.38], [-0.25, -0.58, -1.33]]}, {"site": "O5", "mean": -1.87, "tensor": [[-2.67, 0.82, -1.06], [0.49, -1.24, 0.41], [-1.19, 0.59, -1.71]]}, {"site": "O6", "mean": -2.16, "tensor": [[-3.14, -1.12, -1.39], [-1.35, -1.64, -0.99], [-1.29, -0.81, -1.7]]}, {"site": "O7", "mean": -1.76, "tensor": [[-1.42, 0.35, 0.59], [0.22, -1.44, -0.88], [0.61, -0.64, -2.43]]}], "infrared_active_frequencies_cm-1": [16, 38, 128, 138, 163, 196, 209, 219, 230, 243, 259, 283, 291, 345, 357, 377, 405, 444, 456, 478, 508, 544, 580, 605, 628, 741, 886, 955, 969, 1014, 1042, 1056, 1098], "permittivity_that_each_adds": null, "other_optical_frequencies_cm-1": [74, 99, 108, 169, 181, 206, 252, 288, 322, 351, 363, 432, 434, 454, 475, 503, 553, 576, 596, 750, 895, 950, 972, 1027, 1069, 1116, 1173], "highest_polar_longitudinal_frequency_cm-1": 1197}, "ground_state": {"method": "r²SCAN", "program": "dft", "energy_above_hull_meV_per_atom": 0, "magnetic_order": "ferromagnetic"}, "notes_on_the_results": {"notes": ["In r²SCAN the gap is under 0.3 eV, so the crystal was relaxed again in PBEsol+U, with a U of 3.5 eV on Ru. These results are for that crystal, and the structure that is given is the one from which it began. The new cell is the same size, and its gap on the k-mesh is 0.84 eV.", "The least direct gap is only 0.87 eV in PBEsol+U, whose gaps are usually too narrow, so the electronic permittivity and the figures that grow with it may be too large. In our tests r²SCAN's ε∞ was 7% above measurement in GaAs, but 29% in Cu₂O, whose band edge has d states.", "The static permittivity is too unsure to count as a result. A polar vibration, at 16 cm⁻¹, is too near zero to tell whether the crystal would distort, since for such a vibration a real frequency under 20 cm⁻¹ can't be told from an imaginary one. As calculated, the static permittivity would be principal values of 8.10, 10.1 and 18.7, with a mean of 12.3. The polar vibrations' mean frequency, weighted by what each adds and taken over inverse squares, is only roughly 24 cm⁻¹.", "The lowest optical vibration's kinetic energy is 83% Ag, and the highest one's 61% O and 39% P.", "The crystal has no gap in r²SCAN, and a separate run found one of 0.24 eV in HSE06.", "With so narrow a gap the electronic permittivity can be far off.", "The structure's symmetry forbids piezoelectricity.", "The remaining notes are on the crystal's structure and ground state.", "The ground state leaves out spin–orbit coupling, which is strong on Ru, and can change or remove the moments, and with them the order and any gap."]}, "run_times": {"this_property": ["PBEsol+U single point, 9 runs (21 atoms, spin-polarised): from 12 s (24 k-points, light settings) to 60 s (40 k-points) on 4 vCPUs (AMD EPYC), summing to 4.9 min.", "PBEsol+U single point, 2 runs (21 atoms, spin-polarised): 30 s (160 k-points) and 46 s (192 k-points) on 16 vCPUs (AMD EPYC).", "PBEsol+U search for the lowest filling of the orbitals, 2 runs (21 atoms, 12 k-points, spin-polarised, light settings): 13 s to 2.0 min each on 4 vCPUs (AMD EPYC).", "PBEsol+U relaxation (21 atoms, 72 k-points, spin-polarised, 9 steps): 39 s on 16 vCPUs (AMD EPYC).", "PBEsol+U single point with band energies, 3 runs (21 atoms, 160 k-points, spin-polarised): from 24 s (bands at 30 k-points) to 32 s (bands at 270 k-points) on 16 vCPUs (AMD EPYC), summing to 85 s.", "PBEsol+U DFPT Γ-point phonons, permittivity and Born charges with their ground state (21 atoms, 100 k-points, further k-points of its own for the field's response, spin-polarised): 5.9 min on 16 vCPUs (AMD EPYC).", "PBEsol+U DFPT Γ-point phonons with their ground state (21 atoms, 378 k-points, spin-polarised): 25 min on 16 vCPUs (AMD EPYC).", "Together these used 9.6 vCPU-hours."]}}